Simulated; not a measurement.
{"property": "core-level binding energies and their shifts (XPS)", "surface": "bare Ir(111)", "species": "BH3 (borane), adsorbed whole. Its B is bonded to 3 Ir of the surface; 3 of its H are each bonded to 1 Ir of the surface.", "structure_from": "r²SCAN+rVV10 in our DFT code relaxed it, after a search with a learned potential. It's the lowest structure found in which the adsorbate stays whole, but the search also met a lower product of a reaction. In that functional it lies at -2.95 eV from the clean slab and the free adsorbate.", "series": ["Core levels after adsorption of compounds of B on bare Ir(111), changing the ligands", "Core levels after adsorption of the compounds MH3 on bare Ir(111), changing the central atom M", "Core levels after adsorption of BH3 on the close-packed faces of bare metals, changing the metal"], "slab": "The slab was cut from the bulk crystal, with 4 atomic layers. The lowest 2 are held at the bulk's places. Here its cell has 64 Ir, B and 3 H in all, on 1.02 nm², which makes 0.98 of the added species per nm².", "definition": "A binding energy is the energy that takes one electron out of that atom's core shell, with the other electrons relaxed and the nuclei held, as in the main line of an X-ray photoelectron spectrum (XPS). It counts from the Fermi level. For a shift from a gas, the clean face's work function is added. A shift is this line less the other, so that a positive one is a higher binding energy. Its initial-state part is the change in the depth of the shell's Kohn–Sham level without a hole, and its final-state part is the rest, which is negative where the hole is better screened. Satellites, multiplets and vibrations are left out.", "method": "Plane-wave PAW DFT in VASP 6.6.1, in r²SCAN, RPBE and PBEsol, all on that one structure, with a cutoff of 450 eV, real-space projectors, Gaussian smearing of 0.15 eV, a shifted 3×3 mesh, and the Coulomb kernel cut off across the vacuum. The PAW files are Ir, B and H. Each energy is the difference of two self-consistent total energies, with and without the hole (ΔSCF). The hole is spherical and has no spin, and the rest of the core is frozen. The runs have no spin. The electron goes to the Fermi level. Our own classical correction, for a charge and its mirror image with the calculated dipole, takes out the repulsion of the hole's periodic images. Charges are Bader's, from critic2, and count the hole's own. They're only a rough guide to a shift, since a hole makes its atom's basin swell, and the border between two atoms of one element moves easily. So a species' gain of Bader electrons overstates what the hole draws from the slab, most of all where its atom is bonded to the surface. A bond here is a distance within about 0.4 Å of the sum of two covalent radii.", "scale": "The calculation gives only differences, so each functional is made to match one measured line of each element, which no shift depends on: B 1s at 199.98 eV in BCl3 gas (as given by Beach, 1985); Ir 4f7/2 at 60.8 eV from the Fermi level in iridium (as given by the X-Ray Data Booklet).", "known_errors": "Our lab check was on faces of metals, clean and with atoms or small molecules. r²SCAN missed 19 measured shifts of the substrate's own top atoms by 0.07 eV on average, or 20% of their mean size (RPBE by 0.06 eV and PBEsol by 0.06 eV), and by 0.1 at most, and had the right sign in 15 of the 15 of 0.2 eV or more. It missed 34 binding energies by 0.20 eV on average, or 0.05% (RPBE by 0.26 eV and PBEsol by 0.27 eV), and by 0.7 at most. In a change of those from one species or surface to another it missed by 0.29 eV, or 23% of the changes' mean size. That met our own marks. It had no case like this one, with such a species on this sort of substrate, so these values' errors may be larger. On the molecules by which we chose the PAW files, r²SCAN's shifts differed on average from those of all-electron PySCF, whose whole core relaxes, by 0.10 eV for B (3%; 5 molecules; 0.12 eV in the final-state part alone). No all-electron calculation has tested the frozen core of Ir. In tests on Al, Cu or Ru, a line moved by 0.02 eV on average and 0.07 at most with the holes twice as far apart, at the same coverage (6 holes, in PBEsol); by 0.01 eV on average and 0.02 at most with a finer k-mesh (6 holes, in PBEsol); by 0.04 eV on average and 0.14 at most with a cutoff of 600 eV and exact projectors (6 holes, in r²SCAN). At the top of a tall species the holes' distance moved one by 0.11 eV. No thicker slab of a metal was tested. No shift of a surface species from a free molecule was checked against measurements, and such a one also has the error of the face's vacuum level. The lines are for this coverage, and include the field of the species in the other cells. In three PBEsol tests outside metals, a quarter of the coverage moved a line by 0.14 to 0.37 eV, or 14 to 27% of the species' change to the vacuum level. A line also depends on its structure: bonds 0.02 Å shorter moved one molecule's Hf 4f by 0.22 eV.", "substrate": {"about": "Its own lines are of a hole in a supercell of 64 atoms of the bulk crystal, at the slab's calculated lattice. The scales' crystals have lattices of their own, so even a pure metal's line can differ a little from the one that sets its scale.", "binding_energy_eV": {"Ir 4f7/2": {"r²SCAN": 60.81, "RPBE": 60.81, "PBEsol": 60.81}}, "clean_face's_work_function_eV": {"r²SCAN": 5.56, "RPBE": 5.35, "PBEsol": 5.64}, "work_function_with_the_species_in_r²SCAN_eV": 5.24}, "lines": [{"line": "B 1s", "atom": "B1", "which_is": "B in BH3, bonded to 3 H, and to 3 Ir of the surface", "atoms_like_it_with_itself": 1, "bond_lengths_ang": {"H": [1.33, 1.34, 1.34], "surface Ir": [2.11, 2.12, 2.12]}, "height_over_the_clean_face's_outermost_heavy_atom_ang": 1.4, "binding_energy_eV": {"r²SCAN": 189.09, "RPBE": 189.44, "PBEsol": 189.34}, "shifts": [{"from": "free BH3's B bonded to 3 H", "eV": {"r²SCAN": -3.19, "RPBE": -3.43, "PBEsol": -3.21}, "initial-state_part_in_r²SCAN_eV": 2.1, "final-state_part_in_r²SCAN_eV": -5.29}], "in_r²SCAN": {"bader_charge_without_and_with_the_hole_e": [1.13, -0.37], "species'_gain_of_bader_electrons_with_the_hole": 1.19, "correction_for_the_hole's_images_already_included_eV": 0.0}}, {"line": "Ir 4f7/2", "atom": "Ir2", "which_is": "surface Ir bonded to H and 9 Ir, and to B of the species", "atoms_like_it_with_itself": 3, "bond_lengths_ang": {"H": [1.8], "Ir": "2.68 to 2.81", "species B": [2.12]}, "height_over_the_clean_face's_outermost_heavy_atom_ang": 0.1, "binding_energy_eV": {"r²SCAN": 60.67, "RPBE": 60.66, "PBEsol": 60.65}, "shifts": [{"from": "the substrate's own line", "eV": {"r²SCAN": -0.14, "RPBE": -0.15, "PBEsol": -0.15}, "initial-state_part_in_r²SCAN_eV": -0.24, "final-state_part_in_r²SCAN_eV": 0.1}], "in_r²SCAN": {"bader_charge_without_and_with_the_hole_e": [-0.05, -0.2], "correction_for_the_hole's_images_already_included_eV": 0.0}}], "agreement_of_the_functionals": {"shifts_whose_sign_they_agree_on": 2, "shifts_whose_sign_they_disagree_on": 0, "their_mean_span": "0.13 eV, or 8% of the shifts' mean size"}, "clean_face's_top_atoms'_binding_energies_in_r²SCAN_eV": ["Ir bonded to 9 Ir, 0.0 Å deep: 60.34", "Ir bonded to 12 Ir, 2.2 Å deep: 60.96"], "structure": {"about": "In Å, with z along the outward normal. The atoms with lines are numbered, and the rest of the species and the slab's nearest atoms follow.", "cell_ang": [[10.844, 0.0, 0.0], [-5.422, 9.391, 0.0], [0.0, 0.0, 19.0]], "atoms": ["B1 0.00 0.00 0.00", "Ir2 -1.41 -0.80 -1.36", "H -0.01 1.28 0.40", "H -1.11 -0.63 0.41", "H 1.10 -0.63 0.42", "Ir -0.01 1.62 -1.36", "Ir 1.40 -0.81 -1.36", "Ir -4.09 -0.78 -1.45", "Ir -2.73 -3.14 -1.45", "Ir -1.36 -2.33 -3.60", "Ir -2.71 0.00 -3.61", "Ir -2.76 1.59 -1.46", "Ir -0.01 -3.17 -1.46", "Ir -0.01 0.01 -3.63", "Ir -2.68 -7.80 -1.46", "Ir 4.06 -5.46 -1.45", "Ir -4.07 -5.46 -1.45", "Ir 2.72 -3.14 -1.45", "Ir -6.76 -0.78 -1.45"]}, "run_times": ["the ground state of a slab in VASP, in PBEsol and then RPBE and then r²SCAN (68 atoms): 1,610 s on 16 vCPUs (Intel Xeon).", "a core hole of a slab in VASP, in PBEsol and then RPBE and then r²SCAN, 2 runs (68 atoms): 1,363 to 1,525 s each on 16 vCPUs (AMD EPYC)."]}